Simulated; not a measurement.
{"property": "XPS core-level shifts at a defect", "host": "wurtzite GaN", "formula": "GaN", "space_group": "P6_3mc", "defect": "Os on a site of Ga", "symbol": "Os_Ga(+1)", "charge": 1, "series": ["Core-level shifts of the host's atoms around a guest on a site of Ga in wurtzite GaN"], "method": "Every value is calculated by DFT, and not measured, in the plane-wave PAW program VASP 6.6.1. The cell has 156 sites, on a lattice from r²SCAN in our DFT code, with one mean-value k-point, a cutoff of 410 eV, a finer grid for the density than usual and the PAW files Ga_d_GW, N and Os_pv. The start is the lowest state of this charge in an earlier search of many sites, shapes and spins, in r²SCAN and HSE06. Its relaxation is in the meta-GGA r²SCAN, as a closed shell. That state's bonds, charges and core levels are used to choose at most three atoms, within 5.5 Å of the defect. On that structure, r²SCAN, the screened hybrid HSE06 and the GGA PBEsol give each one's binding energy as the difference of two total energies (ΔSCF), without and with a whole core hole. Its electron leaves the cell, the valence electrons relax, and the atoms and the other core electrons are held. The hole has no spin, and there is no spin–orbit coupling. Such an energy holds a constant of the PAW file, so only its shift is given, from a reference in the same supercell. Our own code aligns each cell with the perfect one by its far atoms' core levels, and takes out the potential of a charged defect's images, as Kumagai and Oba's point charges (Phys. Rev. B 89, 195205) in the crystal's calculated static permittivity. Bader charges are from critic2, with the smooth valence density summed in the whole density's basins, so they can differ from all-electron ones. The warm-ups start from neutral atoms' density, which in a charged cell draws a harmless warning from VASP's mixer (BRMIX).", "definitions": "A positive shift is to a higher binding energy. It's that between two peaks of one sample, with one Fermi level, in the limit of few defects. A defect that moves the Fermi level also moves all the peaks together, which isn't counted. A charged defect's own potential is counted, with no screening by free carriers or by a nearby defect of the other sign. The initial-state part is from the Kohn–Sham core level in the ground state, and the screening part is the rest, which is negative where the electrons screen the hole better than at the reference. The final state is the one that an SCF with a closed shell reached, and there are no satellites, widths or intensities. Few atoms lie beside a dilute defect, so a shift doesn't show that its peak could be seen. A small v is a vacancy.", "lab_check": "This method missed its lab check, whose mark was a mean miss of 25%. On 36 shifts of a host's atom with one or two known bonds changed, r²SCAN's mean miss was 0.63 eV, or 56% of the measured shifts' mean size (59% in HSE06 and 52% in PBEsol). Of the 34 that were measured at 0.3 eV or more, it gave 33 the right sign and 1 almost no shift, but it gave the smaller shift of Si–H in silicon the wrong sign. All are lines of O, C, Si, Ge or As, so no metal's line was checked, and none was measured at a lone defect in a bulk crystal. They are of the same bond at a surface, at an interface or in a film, where its strain, screening and charge differ. Our shift was too large in 13 of the 14 where our defect was charged (mostly O–H), and too small in 15 of the 22 where it was neutral. On 6 shifts between two forms of a guest, mostly in heavily doped or implanted samples, r²SCAN's mean miss was 2.55 eV (89%), with every sign right. Most of that miss is from two shifts in SiO₂ between forms of opposite charge, which it made about 2.5 times too large.", "known_error": "In our tests in r²SCAN, a cell about twice as large moved 35 shifts at 16 charged defects by a mean 0.02 eV (1.5% of their mean size) and at most 0.08, and 12 shifts at 6 neutral ones by a mean 0.04 eV (6%) and at most 0.15, at a deep defect in silicon. A cutoff of 600 eV with harder PAW files for the light elements moved 20 shifts by a mean 0.01 eV (0.7%). Like atoms' core levels in the perfect cells differ by up to 0.04 eV, and mostly by under 0.01, so a shift of under 0.1 eV means little. Searching 47 defects again, with three times the random moves, found a state that was over 0.1 eV lower at 5 of their 154 stable charges (3%), all in oxides.", "notes": ["Os's own line isn't given, as this defect is the reference for Os's other forms in this crystal."], "lines": [{"line": "N 1s", "atom": "N4", "which": "the N whose bonds the defect changes most, or one of several such, which is on or near a site of its own, 2.0 Å from the nearest part of the defect", "neighbours_in_r²SCAN": "1 Os at 1.96 Å and 3 Ga at 1.98 to 1.99 Å", "Bader_charge_in_r²SCAN_e": -1.42, "against": "the line of N in the perfect crystal", "shift_eV": {"r²SCAN": 0.91, "HSE06": 0.93, "PBEsol": 0.9}, "agreement_between_methods": "The three methods agree on the sign. They span 0.03 eV, or 3% of their mean size.", "parts_in_r²SCAN_eV": {"initial_state": 1.18, "screening": -0.27}, "alignment_and_images_included_in_r²SCAN_eV": 0.33, "reference_sites_in_r²SCAN": [{"neighbours": "4 Ga at 1.95 Å", "Bader_charge_e": -1.61}]}, {"line": "Ga 2p", "atom": "Ga10", "which": "of the Ga at and around the defect, the one with the largest initial-state shift, which is on or near a site of its own, 3.2 Å from the nearest part of the defect", "neighbours_in_r²SCAN": "4 N at 1.93 to 1.98 Å", "Bader_charge_in_r²SCAN_e": 1.61, "against": "the line of Ga in the perfect crystal", "shift_eV": {"r²SCAN": 0.39, "HSE06": 0.41, "PBEsol": 0.37}, "agreement_between_methods": "The three methods agree on the sign. They span 0.04 eV, or 10% of their mean size.", "parts_in_r²SCAN_eV": {"initial_state": 0.48, "screening": -0.09}, "alignment_and_images_included_in_r²SCAN_eV": 0.32, "reference_sites_in_r²SCAN": [{"neighbours": "4 N at 1.95 Å", "Bader_charge_e": 1.61}]}], "structure_in_r²SCAN": {"shape": "One Os lies on a 4-fold site of Ga, with 4 N at 1.96 to 2.02 Å.", "largest_force_eV_per_Å": 0.02, "triplet_above_the_closed_shell_at_this_structure_and_k_point_eV": 1.1, "nearest_and_most_shifted_atoms": {"columns": "atom, x, y and z (Å from the defect's middle), Bader charge (e), and initial-state shift (eV; Ga 2p and N 1s) from its own site in the perfect crystal, or for one of the defect's own atoms from its reference", "rows": ["Os1 0.000 0.000 0.000 +1.33 –", "N2 1.631 -0.937 -0.546 -1.42 +1.18", "N3 -1.632 -0.937 -0.546 -1.42 +1.17", "N4 0.001 1.882 -0.545 -1.42 +1.18", "N5 0.000 0.002 2.022 -1.43 +1.06", "N6 0.001 0.002 -3.091 -1.61 +0.56", "Ga7 -1.617 -0.930 -2.531 +1.61 +0.47", "Ga8 1.619 -0.931 -2.531 +1.61 +0.46", "Ga9 0.000 1.870 -2.531 +1.61 +0.46", "Ga10 -1.604 -2.802 0.123 +1.61 +0.48", "Ga11 1.605 -2.802 0.123 +1.61 +0.48", "Ga12 3.232 0.016 0.125 +1.61 +0.47", "Ga13 -1.626 2.793 0.124 +1.61 +0.48", "Ga14 -3.232 0.017 0.125 +1.61 +0.47", "Ga15 1.629 2.792 0.124 +1.61 +0.47", "Ga16 1.606 -0.924 2.698 +1.61 +0.41"]}, "primitive_cell_Å": ["3.1839 0.0000 0.0000", "-1.5920 2.7574 0.0000", "0.0000 0.0000 5.1846"], "supercell_matrix": [[3, -1, 1], [-2, -3, 2], [1, -2, -2]], "nearest_image_Å": 12.6}, "run_times": ["r²SCAN relaxation in VASP, with core levels and a triplet's single point (156 atoms): 1,125 s on 16 vCPUs (AMD EPYC).", "r²SCAN relaxation of the perfect cell in VASP, with core levels (156 atoms): 701 s on 16 vCPUs (AMD EPYC).", "r²SCAN single point in VASP, and its Bader charges in critic2, 2 runs (156 atoms): 605 to 646 s each on 16 vCPUs (AMD EPYC).", "r²SCAN single points without a core hole and with each, in VASP, from a semilocal warm-up, 3 runs (156 atoms): 970 to 1,308 s each on 16 vCPUs (AMD EPYC).", "HSE06 single point without a core hole, in VASP, from a semilocal warm-up, 2 runs (156 atoms): 1,878 to 3,015 s each on 16 vCPUs (AMD EPYC).", "HSE06 single point with a core hole, in VASP, from a semilocal warm-up, 4 runs (156 atoms): 1,786 to 2,857 s each on 16 vCPUs (AMD EPYC, Intel Xeon).", "PBEsol single points without a core hole and with each, in VASP, from a semilocal warm-up, 3 runs (156 atoms): 486 to 1,242 s each on 16 vCPUs (AMD EPYC).", "PBEsol single point without a core hole, in VASP, from a semilocal warm-up (156 atoms): 181 s on 16 vCPUs (Intel Xeon)."]}